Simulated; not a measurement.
{"formula": "Ba2Pd6GaAl", "space_group": "R-3m", "property": "plasma frequency and Fermi velocity", "method": {"name": "r²SCAN", "program": "The DFT code and BoltzTraP2 26.3.1", "known_error": "In our tests on 28 metals, its plasma frequencies missed the measured ones by 13% in the median and were mostly too high, most of all in the magnets Fe and FeSn, at 1.7 and 2.6 times the measured."}, "notes": ["BoltzTraP2 interpolated the bands from 4075 irreducible k-points. The sums over the Fermi surface are at 300 K, without spin–orbit coupling. The plasma frequency is Drude's, unscreened. All electrons are taken to have one mean free path λ, which isn't calculated. Correlations that make electrons heavier are left out."], "caution": "Some of these results are doubtful; see the notes after them.", "values": {"plasma_frequency_eV": 0.5, "rms_fermi_velocity_1e5_m_per_s": 1.95, "resistivity_times_mean_free_path_1e-16_ohm_m2": 432, "lowest_plasma_frequency_eV": 0.33, "highest_plasma_frequency_eV": 0.57, "resistivity_times_mean_free_path_along_best_axis_1e-16_ohm_m2": 344, "resistivity_times_mean_free_path_along_worst_axis_1e-16_ohm_m2": 883}, "structure": {"cell": {"a": 6.713, "c": 16.825}, "sites": [["Ba", "6c", 0, 0, 0.2867], ["Pd", "18h", 0.1354, 0.8646, 0.1187], ["Ga", "3a", 0, 0, 0], ["Al", "3b", 0, 0, 0.5]], "relaxed_in": "r²SCAN", "starting_structure": "a calculated one from the Alexandria database"}, "ground_state": {"method": "r²SCAN", "program": "dft", "energy_above_hull_meV_per_atom": 84, "magnetic_order": "none"}, "notes_on_the_results": {"notes": ["The plasma frequency is 0.57 eV in the ab plane and 0.33 along c, with a root mean square of 0.50. On their own k-mesh, these sums have 0.056 states per eV and atom at the Fermi level.", "The resistivity times λ is 344 × 10⁻¹⁶ Ω m² in the ab plane and 883 along c, with a harmonic mean of 432.", "In this method it has few carriers, whose number rests on a slight overlap of the bands, so these figures are only rough.", "The remaining notes are on the crystal's structure and ground state.", "The crystal's relaxation began in space group R-3 with 10 atoms in the primitive cell, and ended within 0.03 Å of the higher symmetry of space group R-3m.", "The ground state's bands, in r²SCAN, touch or overlap only slightly, and that functional can close a real gap."]}, "run_times": {"this_property": ["r²SCAN single point with band energies (10 atoms, 5×5×5 k-mesh, bands at 60 k-points): 48 s on 4 vCPUs (Intel Xeon).", "r²SCAN single point with band energies, 12 runs (10 atoms, 5×5×5 k-mesh): from 11 s (bands at 172 k-points) to 45 s (bands at 1,019 k-points) on 16 vCPUs, summing to 4.1 min.", "BoltzTraP2, band interpolation and Boltzmann transport, 4 runs (10 atoms, 6 bands): from 2 s (172 irreducible k-points) to 7 s (1,342 irreducible k-points) on 4 vCPUs (Intel Xeon), summing to 15 s.", "BoltzTraP2, band interpolation and Boltzmann transport (10 atoms, 6 bands, 4,075 irreducible k-points): 48 s on 32 vCPUs (Intel Xeon).", "Together these used 96 vCPU-minutes."]}}